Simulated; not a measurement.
{"formula": "Sr2Pt3O8", "space_group": "R-3m", "property": "surface energy and band edges", "of": {"face": "(1 0 -1 4)", "terminations": ["2 O, with Pt at 0.25 Å beneath it as cut", "O, with SrO at 0.21 Å beneath it as cut"]}, "method": {"name": "r²SCAN on a slab", "program": "dft"}, "notes": ["The cut breaks 10.5 Sr–O (2.40 to 2.56 Å) and 5.2 Pt–O (2.03 to 2.05 Å) bonds per nm², for the two new faces together.", "The slab's two sides differ, so its energy and stress are their means, and any pair of numbers is in the order of the terminations.", "The slab is bare and stoichiometric. A learned potential (PET-OMat) chose its cut.", "The values leave out spin–orbit coupling."], "caution": "Some of these results are doubtful; see the notes after them.", "structure": {"cell": {"a": 6.322, "c": 16.121}, "sites": [["Sr", "6c", 0, 0, 0.3559], ["Pt", "9d", 0.5, 0, 0.5], ["O", "6c", 0, 0, 0.1082], ["O", "18h", 0.1471, 0.8529, 0.2327]], "relaxed_in": "r²SCAN", "starting_structure": "a calculated one, made by putting other elements into a structure from the Materials Project or the Crystallography Open Database and relaxing it with the learned potential PET-OMat", "slab": {"atoms": 78, "thickness_A": 19.5, "surface_cell": {"a": 6.32, "b": 9.06, "gamma": 90.0}}}, "values": {"mean_surface_energy_J_per_m2": null, "ionisation_energy_eV": null, "electron_affinity_eV": null}, "ground_state": {"method": "r²SCAN", "program": "dft", "energy_above_hull_meV_per_atom": 0, "magnetic_order": "none"}, "notes_on_the_results": {"notes": ["As cut, the slab has an electric field inside, from a polar cut or from charge that passes between its sides, and it wasn't relaxed. Another termination of this face needn't have one. Such a field tilts a slab's levels, and makes its energy depend on its thickness. So its figures are unreliable, and none is given as a value.", "The remaining notes are on the crystal's structure and ground state.", "In our tests on compounds of Rh, Ir, Pd, Pt or Au with oxygen or a halogen, so narrow a gap in r²SCAN was typically 45 to 65% narrower than HSE06's, which may itself be too wide."], "on_the_method": {"known_error": "None applies, since it gives no value."}}, "run_times": {"this_property": ["The learned potential PET-OMat, first guess at the structure, which DFT may not use (13 atoms): 8 s on 4 vCPUs (AMD EPYC).", "The learned potential PET-OMat, screening and relaxations of candidate slabs, 4 runs (at most 128 atoms): from 66 s (1 face) to 8.2 min (13 faces) on 16 vCPUs (AMD EPYC), summing to 15 min.", "r²SCAN relaxation in a fixed cell, 5 runs (cell with vacuum): from 16 s (39 atoms, 16 k-points, 4 steps) to 3.5 min (104 atoms, 18 k-points, 6 steps) on 16 vCPUs (Intel Xeon), summing to 8.9 min.", "r²SCAN single point, 5 runs: from 25 s (26 atoms, 9 k-points, cell with vacuum) to 50 s (13 atoms, 220 k-points) on 4 vCPUs (Intel Xeon), summing to 2.9 min.", "r²SCAN single point, 11 runs: from 18 s (39 atoms, 25 k-points, cell with vacuum) to 8.5 min (104 atoms, 36 k-points, cell with vacuum) on 16 vCPUs, summing to 30 min.", "r²SCAN single point with band energies, 2 runs (cell with vacuum): 38 s (39 atoms, 25 k-points, bands at 7 k-points) and 8.2 min (104 atoms, 36 k-points, bands at 15 k-points) on 16 vCPUs (Intel Xeon).", "r²SCAN single point with band energies, 2 runs (13 atoms, bands at 1 k-point): 13 s (108 k-points) and 13 s (100 k-points) on 4 vCPUs (Intel Xeon).", "HSE06 single point with band energies (13 atoms, 108 k-points, bands at 3 k-points): 49 s on 16 vCPUs (Intel Xeon).", "HSE06 single point, 2 runs (cell with vacuum): 49 s (26 atoms, 9 k-points) and 22 min (65 atoms, 8 k-points) on 16 vCPUs (Intel Xeon).", "Together these used 23 vCPU-hours.", "These runs were for 4 cuts of its faces together."]}}